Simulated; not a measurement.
{"formula": "LaPt5", "space_group": "P6/mmm", "property": "electron–phonon coupling and superconductivity", "method": {"name": "Harmonic phonons and their coupling to the electrons by linear response in r²SCAN, without spin–orbit coupling, and then the isotropic Eliashberg equations, with an assumed μ* of 0.13, the conventional value (arXiv:cond-mat/9604124), which we take at the phonons' root mean square energy", "program": "dft", "known_error": "In our tests on 39 superconductors it gave 0.3 to 5.5 times the measured transition temperature, and typically 1.3 times, on 20 its λ was typically 1.5 times the value inferred from experiment, and a few metals that hardly superconduct, or don't, got transitions of up to 12 K."}, "notes": ["The mesh of phonons stands for a supercell 13 Å wide. The electrons' smearing of 0.4 eV, with which the phonons were calculated, can hide a weak charge-density wave. For the sums over the Fermi surface, the phonons and their coupling were interpolated onto a much denser mesh.", "Spin–orbit coupling is left out, which may matter with Pt.", "Our own script gets the gap at 0 K, which is Δ and not 2Δ, from the isotropic transition by Mitrović's fit, the coherence length from that gap, and the penetration depth from λ and the plasma energy, as means over directions for a crystal without defects."], "caution": "Some of these results are doubtful; see the notes after them.", "structure": {"cell": {"a": 5.424, "c": 4.398}, "sites": [["La", "1a", 0, 0, 0], ["Pt", "2c", "1/3", "2/3", 0], ["Pt", "3g", 0.5, 0, 0.5]], "relaxed_in": "r²SCAN", "starting_structure": "a measured one from the Crystallography Open Database"}, "values": {"electron_phonon_coupling_lambda": 0.45, "lambda_by_the_element_that_moves": {"La": 0.06, "Pt": 0.38}, "three_lowest_branches_share_of_lambda_percent": 30, "most_strongly_coupled_share_of_the_zone_that_gives_half_of_lambda_percent": 46, "superconducting_temperature_K": 0.41, "superconducting_temperature_at_other_mu_star_K": {"0.10": 0.8, "0.16": 0.17}, "superconducting_temperature_anisotropic_K": 0.55, "superconducting_temperature_by_mcmillans_formula_K": 0.46, "superconducting_temperature_by_allen_and_dynes_formula_K": 0.47, "superconducting_gap_meV": 0.062, "london_penetration_depth_nm": 48, "coherence_length_nm": 1200, "sommerfeld_coefficient_with_phonon_enhancement_mJ_per_K2_per_mol_of_formula_units": 13, "states_of_both_spins_at_fermi_level_per_eV_per_atom": 0.64, "plasma_energy_eV": 5.0, "root_mean_square_fermi_speed_1e6_m_per_s": 0.53, "coupling_weighted_logarithmic_mean_phonon_energy_meV": 9.9, "coupling_weighted_root_mean_square_phonon_energy_meV": 12, "lambda_times_mean_square_phonon_energy_meV2": 62, "phonon_energy_below_which_half_of_lambda_lies_meV": 9.4, "highest_phonon_energy_meV": 29}, "measured": ["Measured: Sommerfeld coefficient 2.33 mJ/(K²·mol of atoms) (CaCu5 type, polycrystal, low-temperature calorimetry)."], "ground_state": {"method": "r²SCAN", "program": "dft", "energy_above_hull_meV_per_atom": 0, "magnetic_order": "none"}, "notes_on_the_results": {"notes": ["The anisotropic transition temperature is from equations that let the gap vary over the Fermi surface, and follow the density of states away from the Fermi level. At a quarter of that temperature, the middle 90% of the states at the Fermi level have gaps of 0.049 to 0.104 meV, a spread of 75% of their mean. With a transition under 1 K, that spread is unsure, and isn't among the values.", "With an eighth of the points on the mesh for the Fermi surface, λ comes out 1% lower, and the transition within 0.1 K. The full mesh's density of states is within 3% of the converged one. The phonons' own mesh wasn't refined. The phonons were calculated directly at none of the wavevectors that would double the primitive cell, so an instability there could be missed."]}, "run_times": {"this_property": ["r²SCAN single point, 2 runs (6 atoms): 6 s (150 k-points) and 14 s (891 k-points) on 4 vCPUs (Intel Xeon).", "r²SCAN relaxation (6 atoms, 441 k-points, 4 steps): 17 s on 4 vCPUs (Intel Xeon).", "r²SCAN DFPT electron–phonon coupling with its ground state, Boltzmann resistivity and Eliashberg equations (6 atoms, 9×9×9 k-mesh, 3×3×3 q-mesh, 20×20×20 fine k- and q-mesh): 9.8 min on 60 vCPUs (Intel Xeon).", "Together these used 9.9 vCPU-hours."]}}